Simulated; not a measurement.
{"material": "Tl(0001) on HfO₂(101) (tetragonal zirconia structure)", "family": "metal films on oxides and halides", "design": {"metal": "Tl(0001)", "substrate": "t-HfO2(101)"}, "interface": "Tl(0001) on HfO₂(101) (tetragonal zirconia structure)", "metal_structure": "hcp", "model": "A clean film on a clean face, at 0 K. It is strained to a common cell with at least six of its atoms to a layer, and never to a smaller one or a multiple of that, even where the two lattices match, so it usually meets the face at many different sites. The work of adhesion is the work to part them, or twice the metal's surface energy if that is less. The contact angle follows from it by the Young–Dupré equation.", "method": "r²SCAN+rVV10 with PAW at 450 eV, in the DFT code. The learned potential PET-MAD searched for the face's reconstruction and the film's placing, and DFT relaxed the lowest that it found, with the ceramic's lower half held and the film's outer layers rigid. There is no dipole correction. Each material's crystal and surface energy, and an insulator's band edges, were calculated once beforehand, and aren't among this design's timed runs.", "check_against_measurements": {"summary": "The work of adhesion was compared with published wetting, mostly read at second hand (Harding 1970, Ogino 1973, Li 1992, Gladkikh 2015, and others). Nearly all is of liquid drops, whose works were divided by 0.78, the median ratio of the liquids' measured tensions to the calculated surface energies. On 46 pairs, changes were 0.73 J/m² off, against 0.84 for predicting none, but changes of substrate alone were no better than predicting none, and Fe, Co and Ni on silica came out about 1 J/m² too low. So the least change is supported only for a change of metal. A single contact angle, fitted to all pairs, does better, at 0.60. Pairs that reacted in the laboratory were left out, though some are allowed here, such as Ti on MgO. The angle was not scored, and the height and the barrier are unchecked. Three pairs that were found later, on Y₂O₃ and BaTiO₃, were missed by 0.4 to 0.6 J/m², and leave those figures nearly as they are. Only 16 of the listed crystals were compared, so the rest are unchecked, as are films of Sb, Bi and compounds.", "properties": {"work of adhesion": {"bar": "missed, with an error in a change of 0.73 J/m² where at most 0.45 was allowed, and 73% of signs right where 80% were needed", "least_change_taken_as_resolved": "0.8 J/m²"}}, "failed": {"a work of adhesion's change between two substrates": "an error in a change of 0.68 J/m², against a bar of 0.45 and 0.60 for predicting no change"}}, "work_of_adhesion_J_per_m2": 0.48, "work_to_part_J_per_m2": 0.48, "work_to_part_before_sides_relax_J_per_m2": 0.5, "work_to_part_by_PET_MAD_J_per_m2": 0.31, "given_back_as_sides_relax_J_per_m2": {"film": 0.0, "ceramic": 0.02}, "contact_angle_degrees": 89, "metal_surface_energy_J_per_m2": 0.47, "ceramic_surface_energy_mean_of_both_faces_J_per_m2": 1.57, "first_layer_above_highest_ceramic_atom_angstrom": 2.64, "first_layer_to_nearest_ceramic_atom": {"Tl–O": {"least_angstrom": 2.67, "mean_angstrom": 3.08, "film_atoms": 13, "film_atoms_near_the_least": 5, "near_means_within_angstrom": 0.35}, "Tl–Hf": {"least_angstrom": 3.48, "mean_angstrom": 3.79, "film_atoms": 13, "film_atoms_near_the_least": 7, "near_means_within_angstrom": 0.35}}, "in_the_top_angstrom_of_a_cell_of_the_bare_face": "2 O and 2 Hf", "area_angstrom2": 134.6, "film_principal_strains": [-0.0007, -0.0173], "angle_as_laid_between_film_shortest_in_plane_bond_and_face_shortest_repeat_degrees": 16.4, "k_mesh": [3, 3, 1], "electron_barrier_with_HSE06_edges_eV": 1.7, "ceramic_HSE06_gap_on_its_mesh_eV": 6.36, "barrier_range_over_the_middle_atoms_eV": 0.29, "barrier_definition": "The bulk's HSE06 conduction edge, lined up on the electrostatic potential at the slab's middle atoms, less the slab's r²SCAN+rVV10 Fermi level. The range is the span of those atoms' line-ups. That span is between single sites of a thin, relaxed slab, and isn't the mean's error. In 173 test designs the innermost atoms alone moved the mean by at most about 0.25 eV.", "bulk_HSE06_and_r2SCAN_edges_seconds_on_16_CPUs": 11, "structure_relaxed_by_PET_MAD": {"cell_angstrom": [[-6.285, 10.706, 0.0], [-6.285, -10.706, 0.0], [0.0, 0.0, 29.962]], "elements": ["O", "O", "O", "O", "O", "O", "O", "O", "O", "O", "O", "O", "Hf", "Hf", "Hf", "Hf", "Hf", "Hf", "Hf", "Hf", "Hf", "Hf", "Hf", "Hf", "O", "O", "O", "O", "O", "O", "O", "O", "O", "O", "O", "O", "O", "O", "O", "O", "O", "O", "O", "O", "O", "O", "O", "O", "Hf", "Hf", "Hf", "Hf", "Hf", "Hf", "Hf", "Hf", "Hf", "Hf", "Hf", "Hf", "O", "O", "O", "O", "O", "O", "O", "O", "O", "O", "O", "O", "O", "O", "O", "O", "O", "O", "O", "O", "O", "O", "O", "O", "Hf", "Hf", "Hf", "Hf", "Hf", "Hf", "Hf", "Hf", "Hf", "Hf", "Hf", "Hf", "O", "O", "O", "O", "O", "O", "O", "O", "O", "O", "O", "O", "Tl", "Tl", "Tl", "Tl", "Tl", "Tl", "Tl", "Tl", "Tl", "Tl", "Tl", "Tl", "Tl", "Tl", "Tl", "Tl", "Tl", "Tl", "Tl", "Tl", "Tl", "Tl", "Tl", "Tl", "Tl", "Tl", "Tl", "Tl", "Tl", "Tl", "Tl", "Tl", "Tl", "Tl", "Tl", "Tl", "Tl", "Tl", "Tl", "Tl", "Tl", "Tl", "Tl", "Tl", "Tl", "Tl", "Tl", "Tl", "Tl", "Tl", "Tl", "Tl"], "positions_angstrom": [[-7.322, -5.54, 5.5], [-7.322, -1.971, 5.5], [-1.037, 1.598, 5.5], [-7.322, 1.598, 5.5], [-7.322, 5.166, 5.5], [-7.322, 8.735, 5.5], [-4.501, 3.524, 5.749], [-4.501, 7.093, 5.749], [-4.501, -0.045, 5.749], [-10.786, -0.045, 5.749], [-4.501, -7.182, 5.749], [-4.501, -3.613, 5.749], [-2.248, 3.631, 6.448], [-8.534, -3.506, 6.448], [-2.248, 0.063, 6.448], [-8.534, 0.063, 6.448], [-8.534, 3.631, 6.448], [-2.248, -3.506, 6.448], [-5.469, 5.288, 6.359], [-5.469, 8.856, 6.359], [-5.469, 1.719, 6.359], [-5.469, -8.986, 6.359], [-5.469, -5.418, 6.359], [-5.469, -1.849, 6.359], [-9.366, -5.347, 7.045], [-9.366, -1.778, 7.045], [-3.081, 1.79, 7.045], [-9.366, 1.79, 7.045], [-9.366, 5.359, 7.045], [-3.081, -1.778, 7.045], [-6.664, -7.262, 7.266], [-6.664, -3.693, 7.266], [-0.379, -0.125, 7.266], [-6.664, -0.125, 7.266], [-6.664, 3.444, 7.266], [-6.664, 7.013, 7.266], [-5.237, 5.236, 8.417], [-5.237, 8.805, 8.417], [-5.237, 1.667, 8.417], [-11.522, 1.667, 8.417], [-5.237, -5.47, 8.417], [-5.237, -1.901, 8.417], [-2.503, 3.569, 8.719], [-8.788, -3.569, 8.719], [-2.503, 0.0, 8.719], [-8.788, -0.0, 8.719], [-8.788, 3.569, 8.719], [-2.503, -3.569, 8.719], [-6.492, -7.137, 9.303], [-6.492, -3.569, 9.303], [-0.207, -0.0, 9.303], [-6.492, 0.0, 9.303], [-6.492, 3.569, 9.303], [-6.492, 7.137, 9.303], [-3.35, 5.353, 9.303], [-9.635, -1.784, 9.303], [-3.35, 1.784, 9.303], [-9.635, 1.784, 9.303], [-3.35, -5.353, 9.303], [-3.35, -1.784, 9.303], [-7.356, -5.358, 9.969], [-7.358, -1.79, 9.972], [-1.071, 1.776, 9.971], [-7.356, 1.782, 9.972], [-7.365, 5.344, 9.97], [-1.074, -1.795, 9.976], [-4.614, 3.445, 10.198], [-4.622, 7.006, 10.202], [-4.627, -0.112, 10.202], [-10.91, -0.121, 10.203], [-4.609, -7.259, 10.206], [-4.616, -3.677, 10.195], [-3.194, 5.221, 11.37], [-9.495, -1.912, 11.362], [-3.198, 1.659, 11.374], [-9.477, 1.639, 11.381], [-9.494, 5.257, 11.374], [-3.211, -1.88, 11.372], [-6.718, -7.145, 11.644], [-6.712, -3.576, 11.652], [-0.447, -0.017, 11.668], [-6.735, -0.003, 11.664], [-6.704, 3.573, 11.638], [-6.727, 7.12, 11.654], [-4.407, 3.524, 12.248], [-4.41, 7.08, 12.252], [-4.436, -0.047, 12.251], [-10.706, -0.064, 12.254], [-4.411, -7.187, 12.255], [-4.429, -3.614, 12.244], [-7.606, -5.321, 12.174], [-7.625, -1.761, 12.177], [-1.32, 1.812, 12.167], [-7.596, 1.837, 12.165], [-7.623, 5.366, 12.175], [-1.337, -1.784, 12.177], [-5.305, 5.306, 12.94], [-5.32, 8.865, 12.942], [-5.332, 1.752, 12.931], [-5.317, -8.963, 12.938], [-5.319, -5.396, 12.933], [-5.328, -1.821, 12.937], [-2.52, 3.41, 13.161], [-8.814, -3.726, 13.146], [-2.553, -0.152, 13.184], [-8.844, -0.224, 13.186], [-8.797, 3.438, 13.122], [-2.538, -3.683, 13.155], [-9.498, 7.501, 15.868], [-15.003, 0.073, 15.751], [-12.062, 9.915, 16.114], [-10.674, 4.364, 16.108], [-14.217, 3.44, 15.822], [-17.476, 2.5, 16.099], [-8.271, 1.923, 16.016], [-13.1, 6.721, 16.079], [-16.436, 5.967, 15.999], [-13.444, -5.592, 16.161], [-15.444, 9.391, 15.809], [-12.449, -2.207, 16.034], [-11.684, 1.146, 16.014], [-14.074, -3.549, 18.926], [-13.122, -0.258, 18.916], [-16.486, -1.069, 18.911], [-8.772, 3.854, 18.944], [-12.17, 3.062, 18.927], [-15.514, 2.194, 18.898], [-12.677, 12.052, 18.951], [-11.17, 6.38, 18.929], [-14.567, 5.475, 18.926], [-17.928, 4.642, 18.963], [-13.655, 8.774, 18.934], [-10.695, -2.75, 18.911], [-9.761, 0.557, 18.889], [-9.686, 7.598, 21.704], [-15.004, 0.186, 21.704], [-12.104, 10.068, 21.704], [-10.653, 4.304, 21.704], [-14.037, 3.48, 21.704], [-17.422, 2.656, 21.704], [-8.236, 1.833, 21.704], [-13.07, 6.774, 21.704], [-16.455, 5.951, 21.704], [-13.554, -5.579, 21.704], [-15.488, 9.245, 21.704], [-12.587, -2.285, 21.704], [-11.62, 1.01, 21.704], [-14.037, -3.657, 24.462], [-13.07, -0.363, 24.462], [-16.455, -1.187, 24.462], [-8.719, 3.755, 24.462], [-12.104, 2.931, 24.462], [-15.488, 2.108, 24.462], [-12.587, 11.99, 24.462], [-11.136, 6.225, 24.462], [-14.521, 5.402, 24.462], [-17.905, 4.578, 24.462], [-13.554, 8.696, 24.462], [-10.653, -2.834, 24.462], [-9.686, 0.46, 24.462]]}, "structure_relaxed_by_DFT": {"cell_angstrom": [[-6.285, 10.706, 0.0], [-6.285, -10.706, 0.0], [0.0, 0.0, 29.962]], "elements": ["O", "O", "O", "O", "O", "O", "O", "O", "O", "O", "O", "O", "Hf", "Hf", "Hf", "Hf", "Hf", "Hf", "Hf", "Hf", "Hf", "Hf", "Hf", "Hf", "O", "O", "O", "O", "O", "O", "O", "O", "O", "O", "O", "O", "O", "O", "O", "O", "O", "O", "O", "O", "O", "O", "O", "O", "Hf", "Hf", "Hf", "Hf", "Hf", "Hf", "Hf", "Hf", "Hf", "Hf", "Hf", "Hf", "O", "O", "O", "O", "O", "O", "O", "O", "O", "O", "O", "O", "O", "O", "O", "O", "O", "O", "O", "O", "O", "O", "O", "O", "Hf", "Hf", "Hf", "Hf", "Hf", "Hf", "Hf", "Hf", "Hf", "Hf", "Hf", "Hf", "O", "O", "O", "O", "O", "O", "O", "O", "O", "O", "O", "O", "Tl", "Tl", "Tl", "Tl", "Tl", "Tl", "Tl", "Tl", "Tl", "Tl", "Tl", "Tl", "Tl", "Tl", "Tl", "Tl", "Tl", "Tl", "Tl", "Tl", "Tl", "Tl", "Tl", "Tl", "Tl", "Tl", "Tl", "Tl", "Tl", "Tl", "Tl", "Tl", "Tl", "Tl", "Tl", "Tl", "Tl", "Tl", "Tl", "Tl", "Tl", "Tl", "Tl", "Tl", "Tl", "Tl", "Tl", "Tl", "Tl", "Tl", "Tl", "Tl"], "positions_angstrom": [[-7.322, -5.54, 5.5], [-7.322, -1.971, 5.5], [-1.037, 1.598, 5.5], [-7.322, 1.598, 5.5], [-7.322, 5.166, 5.5], [-7.322, 8.735, 5.5], [-4.501, 3.524, 5.749], [-4.501, 7.093, 5.749], [-4.501, -0.045, 5.749], [-10.786, -0.045, 5.749], [-4.501, -7.182, 5.749], [-4.501, -3.613, 5.749], [-2.248, 3.631, 6.448], [-8.534, -3.506, 6.448], [-2.248, 0.063, 6.448], [-8.534, 0.063, 6.448], [-8.534, 3.631, 6.448], [-2.248, -3.506, 6.448], [-5.469, 5.288, 6.359], [-5.469, 8.856, 6.359], [-5.469, 1.719, 6.359], [-5.469, -8.986, 6.359], [-5.469, -5.418, 6.359], [-5.469, -1.849, 6.359], [-9.366, -5.347, 7.045], [-9.366, -1.778, 7.045], [-3.081, 1.79, 7.045], [-9.366, 1.79, 7.045], [-9.366, 5.359, 7.045], [-3.081, -1.778, 7.045], [-6.664, -7.262, 7.266], [-6.664, -3.693, 7.266], [-0.379, -0.125, 7.266], [-6.664, -0.125, 7.266], [-6.664, 3.444, 7.266], [-6.664, 7.013, 7.266], [-5.237, 5.236, 8.417], [-5.237, 8.805, 8.417], [-5.237, 1.667, 8.417], [-11.522, 1.667, 8.417], [-5.237, -5.47, 8.417], [-5.237, -1.901, 8.417], [-2.503, 3.569, 8.719], [-8.788, -3.569, 8.719], [-2.503, 0.0, 8.719], [-8.788, 0.0, 8.719], [-8.788, 3.569, 8.719], [-2.503, -3.569, 8.719], [-6.492, -7.137, 9.303], [-6.492, -3.569, 9.303], [-0.207, 0.0, 9.303], [-6.492, 0.0, 9.303], [-6.492, 3.569, 9.303], [-6.492, 7.137, 9.303], [-3.35, 5.353, 9.303], [-9.635, -1.784, 9.303], [-3.35, 1.784, 9.303], [-9.635, 1.784, 9.303], [-3.35, -5.353, 9.303], [-3.35, -1.784, 9.303], [-7.368, -5.36, 9.898], [-7.366, -1.79, 9.907], [-1.08, 1.775, 9.907], [-7.368, 1.782, 9.904], [-7.37, 5.344, 9.891], [-1.086, -1.796, 9.908], [-4.615, 3.456, 10.184], [-4.616, 7.024, 10.182], [-4.62, -0.101, 10.178], [-10.905, -0.113, 10.181], [-4.606, -7.242, 10.183], [-4.614, -3.672, 10.176], [-3.181, 5.234, 11.338], [-9.474, -1.904, 11.335], [-3.185, 1.667, 11.344], [-9.47, 1.65, 11.348], [-9.472, 5.266, 11.354], [-3.203, -1.878, 11.339], [-6.762, -7.142, 11.569], [-6.762, -3.578, 11.575], [-0.49, -0.019, 11.591], [-6.777, 0.004, 11.582], [-6.765, 3.574, 11.591], [-6.772, 7.118, 11.595], [-4.4, 3.526, 12.236], [-4.397, 7.084, 12.234], [-4.419, -0.042, 12.229], [-10.69, -0.062, 12.233], [-4.411, -7.183, 12.236], [-4.422, -3.614, 12.225], [-7.607, -5.318, 12.181], [-7.607, -1.747, 12.176], [-1.311, 1.814, 12.164], [-7.605, 1.837, 12.188], [-7.617, 5.382, 12.224], [-1.342, -1.776, 12.184], [-5.32, 5.309, 12.833], [-5.335, 8.87, 12.831], [-5.346, 1.748, 12.827], [-5.356, -8.962, 12.824], [-5.349, -5.392, 12.829], [-5.368, -1.82, 12.822], [-2.529, 3.423, 13.096], [-8.824, -3.724, 13.1], [-2.561, -0.152, 13.109], [-8.843, -0.198, 13.116], [-8.84, 3.426, 13.086], [-2.56, -3.655, 13.101], [-9.65, 7.585, 15.774], [-15.029, 0.189, 15.758], [-12.102, 10.062, 15.769], [-10.638, 4.332, 15.846], [-14.1, 3.491, 15.695], [-17.448, 2.654, 15.821], [-8.239, 1.882, 15.72], [-13.081, 6.78, 15.688], [-16.472, 5.994, 15.772], [-13.532, -5.57, 15.68], [-15.505, 9.315, 15.768], [-12.586, -2.242, 15.706], [-11.646, 1.082, 15.767], [-14.05, -3.625, 18.486], [-13.065, -0.322, 18.527], [-16.465, -1.146, 18.548], [-8.686, 3.796, 18.49], [-12.105, 2.961, 18.539], [-15.49, 2.189, 18.539], [-12.57, 12.033, 18.522], [-11.17, 6.245, 18.531], [-14.541, 5.463, 18.489], [-17.95, 4.651, 18.511], [-13.544, 8.726, 18.491], [-10.696, -2.761, 18.517], [-9.656, 0.526, 18.511], [-9.691, 7.614, 21.185], [-15.01, 0.202, 21.185], [-12.109, 10.084, 21.185], [-10.658, 4.32, 21.185], [-14.043, 3.496, 21.185], [-17.427, 2.672, 21.185], [-8.241, 1.849, 21.185], [-13.076, 6.79, 21.185], [-16.46, 5.966, 21.185], [-13.559, -5.563, 21.185], [-15.493, 9.261, 21.185], [-12.592, -2.269, 21.185], [-11.625, 1.025, 21.185], [-14.043, -3.641, 23.943], [-13.076, -0.347, 23.943], [-16.46, -1.171, 23.943], [-8.724, 3.77, 23.943], [-12.109, 2.947, 23.943], [-15.493, 2.123, 23.943], [-12.592, 12.006, 23.943], [-11.142, 6.241, 23.943], [-14.526, 5.418, 23.943], [-17.911, 4.594, 23.943], [-13.559, 8.712, 23.943], [-10.658, -2.818, 23.943], [-9.691, 0.476, 23.943]]}, "run_times": ["search of a film's placings with PET-MAD (160 atoms): 110 s on 16 vCPUs (AMD EPYC).", "r²SCAN+rVV10 relaxation of a slab, 5 runs (52 to 160 atoms): 65 to 1,563 s each on 16 vCPUs (AMD EPYC, Intel Xeon).", "r²SCAN+rVV10 levels of a slab (160 atoms): 180 s on 16 vCPUs (AMD EPYC)."]}